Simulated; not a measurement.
{"formula": "BaAgMnSe3", "space_group": "P2_1/m", "property": "band gap", "method": {"name": "HSE06, without phonons or spin–orbit coupling", "program": "dft", "known_error": "In our tests HSE06 left no gap in two magnets that are measured to have one of about 1 eV or more."}, "notes": ["The calculation keeps the crystal's symmetry, so it could miss a gap that needs orbitals or charges to order, or atoms to pair.", "The remaining notes are on the crystal's structure and ground state.", "Without a U, r²SCAN can turn an insulating sulfide or selenide with moments into a metal, as r²SCAN did GaV₄S₈ in our tests, though most such metals had no gap in HSE06 either.", "r²SCAN can give a metal moments that are too large, or that the real one lacks, and can choose the wrong order."], "structure": {"cell": {"a": 8.06, "b": 4.183, "c": 9.393, "beta": 109.32}, "sites": [["Ag", "2e", 0.0879, 0.25, 0.0955], ["Ba", "2e", 0.2269, 0.25, 0.7607], ["Mn", "2e", 0.6792, 0.25, 0.6516], ["Se", "2e", 0.1094, 0.25, 0.3788], ["Se", "2e", 0.5452, 0.25, 0.3701], ["Se", "2e", 0.7186, 0.25, 0.9397]], "relaxed_in": "r²SCAN", "starting_structure": "a calculated one from the Open Quantum Materials Database"}, "values": {"band_gap_eV": 0.0}, "ground_state": {"method": "r²SCAN", "program": "dft", "energy_above_hull_meV_per_atom": 75, "band_gap_eV": 0.0, "magnetic_order": "ferromagnetic"}, "notes_on_the_results": {"notes": ["The valence and conduction bands overlap, by at least 0.18 eV.", "It isn't counted as a half-metal in HSE06: the minority spin has a gap of 1.89 eV, but the Fermi level lies at or beyond its lower edge."]}, "run_times": {"this_property": ["HSE06 single point with band energies, 2 runs (12 atoms, 48 k-points, bands at 12 k-points, spin-polarised): 1.7 to 1.8 min each on 16 vCPUs (AMD EPYC).", "PBEsol+U single point, 2 runs (12 atoms, 12 k-points, spin-polarised): 9 to 11 s each on 4 vCPUs (AMD EPYC).", "PBEsol+U search for the lowest filling of the orbitals (12 atoms, 12 k-points, spin-polarised, light settings): 12 s on 4 vCPUs (AMD EPYC).", "Together these used 59 vCPU-minutes."]}}